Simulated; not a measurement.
{"material": "amorphous SiO₂/largely crystalline HfO₂ with an oxide layer of 75% Tb and 25% Ti", "family": "dipole layers between amorphous silica and largely crystalline hafnia", "design": {"dopant": "Ti", "codopant": "Tb", "share": 75}, "added_cations_1e14_per_cm2": {"Tb": 5.44, "Ti": 1.81}, "method": "Learned potentials made this structure. NEP89 quenched the two films, and PET-MAD relaxed them, and then, with every mass set to 25 u, melted the middle of the stack at 5000 K, held it at 3200 K for 4.5 ps, cooled it to 1400 K in 9 ps and then to 100 K, and relaxed it. r²SCAN in our DFT code at 500 eV (PAW, Γ point, dipole correction) then relaxed it for up to 12 steps, towards 0.12 eV/Å. Atoms tagged 0 stayed where the potentials put them, and those tagged 2 moved as one body. The undoped stacks' and crystalline oxides' values were calculated beforehand in our DFT code, with the same PAW files. A threshold shift is the vacuum step of a blank, which is the same stack with a layer of HfO₂, less this stack's. The learned potential is poor for open 4f shells, so it melted Y in place of Tb, and only the DFT relaxation tells the two apart. There Tb is trivalent, with its 4f electrons held in the core, so their levels are left out of the gap.", "check_against_measurements": "This method missed its check: for six elements, differences between mean shifts were 0.32 V off, where 0.25 was allowed and predicting no change gives 0.44. That supports a large change's direction, and not its size. The other quantities are unchecked. No measured shift was compared for Tb. Measured with Ti alone, in other stacks: about +0.25 V for 1 nm of its oxide (Maeng et al., Applied Physics Letters 96, 082905, 2010).", "limits": "There is no silicon channel, gate metal or fixed charge, and the layer was put at the interface by hand. The potentials have no explicit long-range electrostatics. PET-MAD's energies favour large dipoles more than r²SCAN's do, so it probably exaggerates differences between layers. The slab's free faces can set its gap. The melt's height is fixed by an assumed volume for each oxide, which the added thickness mostly repeats.", "note": "This is one small glass. Its step scatters from glass to glass by 0.6 to 1.2 V, depending on the layer, so only the mean of many is a prediction. A state's shares are as our DFT code divides it among the atoms, and another division would give other shares.", "caution": "Some of these results are doubtful; see the notes after them.", "zero_of_the_shifts": "The blank only adds HfO₂ to HfO₂, which should shift nothing, yet its vacuum step lies 0.26 ± 0.05 V from that of the stack with no layer, for an unknown cause. So the zero of these shifts is unsure by about that much, and those from the blank were mostly more negative than the measured ones. This layer's mean shift is negative from the blank and positive from the stack with no layer, so the calculation doesn't show which way it moves a threshold.", "threshold_shift_of_all_cells_V": {"mean": -0.257, "standard_error": 0.068, "cells": 128, "mean_from_the_stack_with_no_layer": 0.008}, "r2SCAN": {"vacuum_step_hafnia_less_silica_eV": -0.315, "slab_gap_eV": 3.657, "highest_filled_state_shares": {"O": 0.95, "Si": 0.0, "Hf": 0.05, "Tb": 0.0, "Ti": 0.0}, "lowest_empty_state_shares": {"O": 0.2, "Si": 0.01, "Hf": 0.01, "Tb": 0.04, "Ti": 0.75}, "threshold_shift_V": -1.102, "largest_force_left_eV_per_angstrom": 0.113, "dopants": {"Tb": {"effective_coordination_number": 4.98, "oxygen_bond_angstrom": 2.258, "share_of_its_oxygens_on_Si": 0.44, "share_of_its_oxygens_on_Hf": 0.48}, "Ti": {"effective_coordination_number": 4.05, "oxygen_bond_angstrom": 1.867, "share_of_its_oxygens_on_Si": 0.4, "share_of_its_oxygens_on_Hf": 0.4}}, "Si_O_Si_bridges": 43, "oxygens_on_one_Si": 10, "O_O_bonds": 0}, "structure_from_the_learned_potentials": {"cell_angstrom": [10.5, 10.5, 29.0], "elements": "O O O O O O Si O O O O O Si Si O O Si O O Si O O Si Si O O O Si O Si Si O O O O O Si O O O Si O O Si Si Si O Si Si Si Si Si O O Si Si O O O O O Si O O Si O O O O O O O Hf O Hf Hf O Hf Hf Hf O Hf O O O O O O O Hf Hf O Hf Hf O O O O Hf O O O Hf O O O O Hf O O O O O Hf O O O Hf Hf Hf O Hf O O O Hf Hf O O O O O O O O O O Hf Hf O O O Hf O Tb O O O O Tb O Tb Ti O O O Tb O O Tb Tb O O O Ti", "tags": "110111010000111101000011111101010110011010100010111110011111100110000001211121212222122121212111212211212112111221112111122221221122122221211122111111111111111111111", "positions_angstrom": [[8.768, 3.223, 11.573], [2.268, 0.086, 12.425], [5.738, 10.232, 6.202], [6.42, 7.919, 13.791], [3.754, 3.243, 15.171], [4.246, 0.624, 10.737], [6.43, 6.566, 7.431], [1.863, 5.586, 14.038], [1.25, 0.537, 7.316], [0.655, 1.933, 5.195], [3.642, 8.702, 6.641], [6.142, 5.999, 8.952], [5.783, 4.481, 11.783], [5.001, 6.594, 9.994], [10.059, 1.338, 8.992], [4.502, 9.438, 12.924], [0.728, 7.141, 7.832], [2.275, 1.894, 9.333], [9.621, 7.134, 5.285], [8.644, 1.46, 8.17], [10.139, 5.967, 7.589], [3.02, 0.403, 5.523], [1.58, 4.728, 12.717], [9.163, 0.333, 12.357], [8.796, 9.474, 13.175], [7.882, 0.859, 11.488], [9.604, 6.834, 11.068], [3.898, 3.052, 13.59], [0.461, 9.756, 5.09], [5.087, 7.892, 12.862], [0.999, 1.764, 8.352], [4.654, 5.225, 10.834], [2.16, 6.698, 7.179], [1.051, 7.278, 9.382], [6.203, 3.039, 11.125], [4.944, 6.432, 6.716], [1.363, 0.512, 5.699], [7.754, 2.345, 9.203], [10.406, 10.49, 11.389], [7.773, 0.113, 7.944], [3.221, 0.555, 9.462], [8.379, 9.39, 5.773], [5.152, 4.02, 13.237], [7.14, 9.61, 6.83], [4.124, 10.233, 6.58], [3.674, 7.267, 7.351], [2.616, 3.474, 12.665], [10.28, 2.947, 6.18], [0.671, 6.944, 10.903], [9.558, 8.831, 14.602], [1.358, 9.774, 11.338], [7.625, 2.354, 10.808], [8.322, 3.806, 14.273], [0.056, 8.493, 7.236], [9.87, 8.713, 5.783], [3.879, 0.285, 12.288], [1.269, 8.225, 11.746], [1.485, 5.6, 11.372], [3.181, 9.722, 18.074], [8.48, 8.844, 15.772], [9.589, 1.573, 13.429], [9.252, 5.818, 6.233], [8.962, 2.128, 6.718], [5.412, 7.649, 11.222], [9.25, 3.214, 13.115], [9.746, 4.379, 5.589], [3.961, 7.389, 8.947], [6.796, 8.162, 7.494], [7.65, 5.815, 6.638], [4.055, 0.388, 8.074], [0.745, 3.134, 7.496], [2.12, 9.916, 9.895], [5.157, 6.679, 22.38], [8.61, 1.72, 20.181], [5.183, 0.373, 18.324], [8.666, 5.726, 18.394], [5.156, 2.795, 23.853], [6.918, 8.35, 19.77], [3.407, 4.091, 23.483], [1.583, 0.448, 18.668], [1.657, 2.796, 23.856], [6.908, 9.342, 23.481], [10.407, 0.312, 22.095], [6.907, 2.841, 21.899], [6.816, 1.69, 18.219], [5.16, 8.047, 23.851], [5.157, 10.487, 23.905], [10.495, 1.828, 18.395], [3.405, 2.84, 21.898], [1.623, 5.75, 18.545], [3.407, 9.342, 23.481], [10.406, 9.809, 18.273], [6.905, 4.091, 23.483], [10.352, 3.194, 19.789], [5.177, 6.954, 20.219], [1.639, 4.225, 19.949], [3.407, 0.313, 22.091], [6.995, 9.677, 18.108], [8.655, 6.677, 22.381], [10.41, 8.092, 21.895], [10.391, 7.0, 18.265], [1.639, 9.472, 20.092], [10.407, 9.339, 23.482], [3.412, 1.781, 18.204], [3.408, 5.564, 22.094], [6.797, 7.052, 18.16], [8.623, 9.5, 20.003], [1.657, 6.677, 22.379], [5.13, 1.695, 20.198], [8.559, 4.249, 19.836], [5.178, 4.263, 20.0], [8.658, 8.046, 23.852], [8.657, 10.488, 23.91], [6.842, 3.054, 19.719], [2.876, 7.858, 15.66], [5.048, 5.944, 16.164], [10.408, 2.839, 21.901], [8.673, 0.487, 18.472], [10.359, 8.375, 19.77], [3.46, 3.069, 19.825], [9.772, 7.266, 14.151], [5.158, 1.428, 22.38], [3.408, 8.091, 21.896], [1.657, 5.237, 23.906], [5.157, 5.237, 23.908], [5.072, 5.712, 18.516], [1.657, 1.427, 22.383], [8.658, 2.797, 23.856], [1.603, 0.914, 16.475], [3.418, 4.409, 18.209], [8.653, 5.237, 23.909], [6.906, 5.563, 22.093], [1.634, 6.97, 20.241], [6.911, 8.092, 21.895], [1.657, 8.046, 23.85], [6.91, 0.315, 22.093], [1.658, 10.487, 23.908], [3.356, 8.36, 19.772], [10.406, 4.091, 23.485], [5.12, 9.478, 19.806], [3.386, 6.954, 18.344], [8.594, 6.955, 20.157], [8.659, 1.429, 22.384], [10.405, 5.564, 22.095], [3.05, 9.92, 15.78], [5.107, 10.146, 16.353], [1.747, 1.702, 20.279], [10.397, 4.526, 18.102], [6.732, 4.421, 17.971], [10.385, 5.246, 15.339], [1.85, 5.433, 16.466], [6.741, 4.475, 15.745], [3.326, 6.284, 15.179], [8.421, 5.668, 16.333], [4.097, 6.811, 13.509], [0.062, 4.182, 13.086], [6.528, 8.372, 16.216], [8.972, 1.017, 16.432], [0.29, 9.87, 14.805], [8.17, 7.139, 12.54], [2.275, 3.137, 16.662], [4.257, 1.486, 13.298], [6.988, 5.445, 12.135], [0.383, 3.015, 15.484], [10.419, 1.205, 15.53]]}, "structure_after_r2SCAN": {"cell_angstrom": [10.5, 10.5, 29.0], "elements": "O O O O O O Si O O O O O Si Si O O Si O O Si O O Si Si O O O Si O Si Si O O O O O Si O O O Si O O Si Si Si O Si Si Si Si Si O O Si Si O O O O O Si O O Si O O O O O O O Hf O Hf Hf O Hf Hf Hf O Hf O O O O O O O Hf Hf O Hf Hf O O O O Hf O O O Hf O O O O Hf O O O O O Hf O O O Hf Hf Hf O Hf O O O Hf Hf O O O O O O O O O O Hf Hf O O O Hf O Tb O O O O Tb O Tb Ti O O O Tb O O Tb Tb O O O Ti", "tags": "110111010000111101000011111101010110011010100010111110011111100110000001211121212222122121212111212211212112111221112111122221221122122221211122111111111111111111111", "positions_angstrom": [[8.563, 3.289, 11.389], [2.256, 0.054, 12.469], [5.738, 10.232, 6.202], [6.253, 7.757, 13.716], [3.645, 3.356, 15.033], [4.224, 0.65, 10.715], [6.43, 6.566, 7.431], [1.632, 5.57, 13.847], [1.25, 0.537, 7.316], [0.655, 1.933, 5.195], [3.642, 8.702, 6.641], [6.142, 5.999, 8.952], [5.679, 4.465, 11.628], [4.974, 6.581, 9.961], [10.049, 1.358, 8.998], [4.552, 9.477, 12.834], [0.728, 7.141, 7.832], [2.278, 1.912, 9.315], [9.621, 7.134, 5.285], [8.644, 1.46, 8.17], [10.139, 5.967, 7.589], [3.02, 0.403, 5.523], [1.47, 4.705, 12.524], [9.009, 0.398, 12.2], [8.519, 9.554, 12.968], [7.786, 0.874, 11.226], [9.576, 6.806, 10.975], [3.823, 3.104, 13.473], [0.461, 9.756, 5.09], [4.952, 7.877, 12.763], [0.999, 1.764, 8.352], [4.519, 5.222, 10.738], [2.16, 6.698, 7.179], [1.045, 7.384, 9.358], [6.02, 3.012, 10.955], [4.944, 6.432, 6.716], [1.363, 0.512, 5.699], [7.675, 2.414, 9.044], [10.368, 10.55, 11.395], [7.773, 0.113, 7.944], [3.202, 0.563, 9.453], [8.379, 9.39, 5.773], [5.108, 4.052, 13.126], [7.14, 9.61, 6.83], [4.124, 10.233, 6.58], [3.674, 7.267, 7.351], [2.565, 3.488, 12.514], [10.28, 2.947, 6.18], [0.641, 6.97, 10.852], [9.262, 8.959, 14.429], [1.302, 9.796, 11.362], [7.471, 2.385, 10.636], [8.198, 4.067, 14.03], [0.056, 8.493, 7.236], [9.87, 8.713, 5.783], [3.864, 0.305, 12.258], [1.182, 8.245, 11.741], [1.488, 5.619, 11.202], [2.739, 9.94, 17.749], [8.176, 9.013, 15.58], [9.308, 1.672, 13.258], [9.252, 5.818, 6.233], [8.962, 2.128, 6.718], [5.414, 7.646, 11.156], [9.082, 3.327, 12.916], [9.746, 4.379, 5.589], [3.961, 7.389, 8.947], [6.796, 8.162, 7.494], [7.65, 5.815, 6.638], [4.055, 0.388, 8.074], [0.745, 3.134, 7.496], [2.088, 9.955, 9.926], [4.711, 6.964, 22.043], [8.187, 1.991, 19.83], [4.769, 0.608, 17.982], [8.233, 5.992, 18.08], [4.71, 3.08, 23.516], [6.494, 8.614, 19.459], [2.96, 4.376, 23.146], [1.161, 0.69, 18.355], [1.211, 3.081, 23.518], [6.462, 9.627, 23.144], [9.961, 0.598, 21.758], [6.46, 3.127, 21.562], [6.383, 1.926, 17.888], [4.713, 8.332, 23.514], [4.71, 10.773, 23.568], [10.075, 2.075, 18.02], [2.959, 3.126, 21.561], [1.192, 5.998, 18.239], [2.961, 9.627, 23.144], [9.987, 10.055, 17.941], [6.458, 4.376, 23.146], [9.918, 3.436, 19.429], [4.738, 7.227, 19.885], [1.189, 4.485, 19.608], [2.961, 0.599, 21.754], [6.589, 9.916, 17.798], [8.209, 6.963, 22.044], [9.964, 8.377, 21.558], [9.96, 7.241, 17.944], [1.21, 9.738, 19.782], [9.961, 9.624, 23.145], [3.01, 2.002, 17.905], [2.962, 5.849, 21.757], [6.388, 7.283, 17.869], [8.203, 9.769, 19.689], [1.21, 6.963, 22.042], [4.707, 1.962, 19.87], [8.132, 4.51, 19.488], [4.764, 4.524, 19.7], [8.211, 8.332, 23.515], [8.21, 10.773, 23.573], [6.412, 3.308, 19.378], [2.359, 8.05, 15.275], [4.638, 6.201, 15.922], [9.962, 3.124, 21.564], [8.239, 0.725, 18.149], [9.935, 8.637, 19.441], [3.045, 3.314, 19.507], [9.518, 7.404, 13.976], [4.712, 1.713, 22.043], [2.962, 8.376, 21.559], [1.21, 5.522, 23.569], [4.71, 5.523, 23.571], [4.651, 5.952, 18.211], [1.211, 1.713, 22.046], [8.212, 3.082, 23.519], [1.249, 1.14, 16.195], [3.012, 4.639, 17.918], [8.207, 5.522, 23.572], [6.459, 5.849, 21.756], [1.198, 7.243, 19.904], [6.464, 8.377, 21.558], [1.21, 8.331, 23.513], [6.463, 0.601, 21.756], [1.212, 10.772, 23.571], [2.926, 8.612, 19.434], [9.96, 4.377, 23.148], [4.69, 9.738, 19.466], [2.958, 7.19, 18.018], [8.164, 7.226, 19.83], [8.213, 1.714, 22.047], [9.958, 5.849, 21.758], [2.625, 10.104, 15.458], [4.702, 10.315, 16.05], [1.295, 1.982, 19.935], [9.955, 4.774, 17.707], [6.287, 4.646, 17.633], [9.986, 5.398, 15.143], [1.486, 5.652, 16.203], [6.339, 4.737, 15.391], [2.934, 6.476, 14.974], [7.982, 5.941, 16.024], [3.819, 6.893, 13.279], [-0.03, 4.124, 12.733], [6.181, 8.548, 15.951], [8.517, 1.228, 16.106], [-0.027, 10.031, 14.604], [7.992, 7.204, 12.288], [1.962, 3.349, 16.346], [4.203, 1.537, 13.238], [6.89, 5.437, 11.881], [0.045, 3.169, 15.189], [10.044, 1.386, 15.325]]}, "notes_on_the_results": {"known_limit": "Where our DFT code holds a lanthanide's 4f shell in the core, it uses pslibrary's PAW files with an added f projector. That projector was set by agreement with VASP, so a repeat in VASP isn't wholly independent. "}, "run_times": ["melt and quench of 2 cells with the learned potential PET-MAD, 64 runs (165 atoms): 2,053 to 5,616 s each on 4 vCPUs (AMD EPYC, Intel Xeon).", "r²SCAN relaxation in our DFT code, 128 runs (165 atoms): 130 to 933 s each on 16 vCPUs (AMD EPYC, Intel Xeon).", "HSE06 single point in our DFT code, 4 runs (165 atoms): 661 to 766 s each on 16 vCPUs (AMD EPYC)."]}